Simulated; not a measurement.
{"formula": "Zr2MoPd", "space_group": "P4/mmm", "property": "plasma frequency and Fermi velocity", "method": {"name": "r²SCAN", "program": "The DFT code and BoltzTraP2 26.3.1", "known_error": "In our tests on 28 metals, its plasma frequencies missed the measured ones by 13% in the median and were mostly too high, most of all in the magnets Fe and FeSn, at 1.7 and 2.6 times the measured."}, "notes": ["BoltzTraP2 interpolated the bands from 256 irreducible k-points. The sums over the Fermi surface are at 300 K, without spin–orbit coupling. The plasma frequency is Drude's, unscreened. All electrons are taken to have one mean free path λ, which isn't calculated. Correlations that make electrons heavier are left out."], "caution": "The crystal's structure or ground state is in some doubt; see the notes after the results.", "values": {"plasma_frequency_eV": 4.25, "rms_fermi_velocity_1e5_m_per_s": 4.56, "resistivity_times_mean_free_path_1e-16_ohm_m2": 13.9, "lowest_plasma_frequency_eV": 4.07, "highest_plasma_frequency_eV": 4.34, "resistivity_times_mean_free_path_along_best_axis_1e-16_ohm_m2": 12.7, "resistivity_times_mean_free_path_along_worst_axis_1e-16_ohm_m2": 17.2}, "structure": {"cell": {"a": 3.353, "c": 6.594}, "sites": [["Zr", "2g", 0, 0, 0.2407], ["Mo", "1c", 0.5, 0.5, 0], ["Pd", "1d", 0.5, 0.5, 0.5]], "relaxed_in": "r²SCAN", "starting_structure": "a calculated one from the Open Quantum Materials Database"}, "ground_state": {"method": "r²SCAN", "program": "dft", "energy_above_hull_meV_per_atom": 0, "magnetic_order": "none"}, "notes_on_the_results": {"notes": ["The plasma frequency is 4.34 eV in the ab plane and 4.07 along c, with a root mean square of 4.25. On their own k-mesh, these sums have 0.62 states per eV and atom at the Fermi level.", "The resistivity times λ is 12.7 × 10⁻¹⁶ Ω m² in the ab plane and 17.2 along c, with a harmonic mean of 13.9.", "The remaining notes are on the crystal's structure and ground state.", "Learned potentials relaxed some other structures of this formula and put them higher, and DFT didn't calculate them, so one may still be lower."]}, "run_times": {"this_property": ["r²SCAN single point with band energies, 3 runs (4 atoms, 576 k-points): from 9 s (bands at 105 k-points) to 12 s (bands at 320 k-points) on 4 vCPUs (AMD EPYC), summing to 30 s.", "BoltzTraP2, band interpolation and Boltzmann transport, 2 runs (4 atoms, 5 bands): 7 s (105 irreducible k-points) and 8 s (256 irreducible k-points) on 4 vCPUs (AMD EPYC).", "Together these used 3.0 vCPU-minutes."]}}